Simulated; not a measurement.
{"formula": "Na3AlF6", "space_group": "P2_1/c", "property": "the electronic and static permittivities, Born charges and optical vibrations at Γ", "method": {"name": "the dielectric response, starting from the crystal as relaxed in revPBE+D3", "program": "our DFT code", "run_in": "revPBE+D3", "as_run": ["Our DFT code calculated the response to a field and the vibrations at Γ by perturbation theory in revPBE+D3, for the relaxed crystal."], "by_quantity": ["birefringence: revPBE+D3, of the electrons alone, at long wavelengths; in size", "refractive index: revPBE+D3, of the electrons alone, at long wavelengths"], "in_general": "Perturbation theory gives the electronic permittivity and, except in most magnets, the Born charges. Where it can't take the ground state's functional, another stands in. Harmonic vibrations give the ions' part. Against measurements, r²SCAN's electronic permittivity was typically 5% off (HSE06's 2%), at worst 31% high or 66% low, and the top frequency 3%. Across 120 crystals, r²SCAN's static permittivity was typically 4% off below 20, and 21% above. Our DFT code gives the electrons' response and force constants. A repeat uses VASP. Our own scripts take slopes where runs give only forces or Berry phases, impose symmetry and sum rules, find the modes, and apply Gonze and Lee's formulas."}, "notes": ["Our DFT code calculated the response to a field and the vibrations at Γ by perturbation theory in revPBE+D3, for the relaxed crystal."], "values": {"electronic_permittivity": 1.87, "static_permittivity": 6.5, "refractive_index": 1.366, "birefringence": 0.001, "lowest_optical_vibration_at_Γ_in_cm⁻¹": 85, "highest_vibration_at_Γ_without_the_longitudinal_shift_in_cm⁻¹": 592, "highest_vibration_at_Γ_with_the_longitudinal_shift_in_cm⁻¹": 648}, "structure": {"cell": {"a": 5.454, "b": 5.668, "c": 9.544, "beta": 124.66}, "sites": [["Na", "2a", 0, 0, 0], ["Na", "4e", 0.2324, 0.0553, 0.7473], ["Al", "2d", 0.5, 0, 0.5], ["F", "4e", 0.1769, 0.1734, 0.4514], ["F", "4e", 0.2725, 0.7297, 0.435], ["F", "4e", 0.3884, 0.0464, 0.2805]], "relaxed_in": "revPBE+D3", "starting_structure": "a measured one from the Crystallography Open Database"}, "notes_on_the_results": {"notes": ["Electronic permittivity ε∞, with the ions held: 1.86 along b, and from 1.86 to 1.87 in the plane of a and c, with a mean of 1.87. Well below the gap and above the vibrations, the mean gives a refractive index of 1.366, and the birefringence is 0.001.", "Born charges in e, as means over directions: Na1 +1.07, Na2 +1.08, Al +2.68, F1 −0.98 (principal values −1.24, −0.86 and −0.84), F2 −0.99 (principal values −1.28, −0.86 and −0.83), F3 −0.98 (principal values −1.26, −0.87 and −0.82).", "Static permittivity, with the ions free and the cell held: 5.54 along b, and from 5.46 to 8.45 in the plane of a and c, with a mean of 6.48. Of the 4.62 that the ions add to the mean, 1.07 comes from the vibration at 89 cm⁻¹ (kinetic energy 65% F, 22% Na and 13% Al), 0.62 from that at 170 cm⁻¹ (49% F and 48% Na) and 0.53 from that at 154 cm⁻¹ (64% Na and 27% F). The polar vibrations' mean frequency, weighted by what each adds and taken over inverse squares, is 141 cm⁻¹.", "Optical vibrations at Γ, without the longitudinal shift, run from 85 to 592 cm⁻¹, and number 57. The lowest one's kinetic energy is 88% F and 12% Na, and the highest one's 65% Al and 35% F. With the field that a long polar wave brings, the highest frequency in any direction is 648 cm⁻¹, and that vibration's kinetic energy is 59% Al and 39% F."]}, "run_times": {"this_calculation": ["Our DFT code, revPBE+D3 DFPT Γ-point phonons, permittivity and Born charges with their ground state (20 atoms, 36 k-points): 4.0 min on 16 vCPUs (Intel Xeon)."]}}